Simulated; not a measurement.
{"formula": "Ni2W(CN)8", "space_group": "I4/mcm", "property": "large polarons", "method": {"name": "r²SCAN, by Fröhlich's model and Feynman's solution of it, from the band masses, the Born charges and the vibrations at Γ", "program": "dft", "known_error": "In our tests on six simple semiconductors and halides, the electrons' coupling lay within 20% of the value that follows from measurements in five (listed by Devreese, arXiv:cond-mat/0004497) and was half of it in CuCl (whose measured phonon we took from memory), and holes, edges of d or f bands and compounds of Pb, Bi or Po weren't tested."}, "notes": ["Spin–orbit coupling is left out. Where an edge is made of the levels of W, other than s levels, it can change that carrier's mass severalfold, and the other values change with the mass.", "Masses are in electron masses, at the polar phonons' energy from each band edge, and α is the Fröhlich coupling. The model leaves out short-range forces, which can trap a carrier whatever its α.", "The remaining notes are on the crystal's structure and ground state.", "The gap in r²SCAN is typically 20 to 30% too narrow, by our tests."], "caution": "Some of these results are doubtful; see the notes after them.", "structure": {"cell": {"a": 10.865, "c": 12.64}, "sites": [["Ni", "8h", 0.1852, 0.6852, 0], ["W", "4a", 0, 0, 0.25], ["C", "32m", 0.0658, 0.1492, 0.3452], ["N", "32m", 0.1061, 0.2252, 0.3992]], "relaxed_in": "r²SCAN", "starting_structure": "a measured one from the Crystallography Open Database"}, "values": {"electron_frohlich_coupling": 0.282, "electron_polaron_binding_meV": 19, "electron_polaron_mass_m_e": 3.1, "hole_frohlich_coupling": 0.237, "hole_polaron_binding_meV": 16, "hole_polaron_mass_m_e": 1.9, "mean_longitudinal_polar_phonon_meV": 69}, "ground_state": {"method": "r²SCAN", "program": "dft", "energy_above_hull_meV_per_atom": 420, "magnetic_order": "none"}, "notes_on_the_results": {"notes": ["ε∞ is 3.25 and ε₀ is 3.38, and 1/ε∞ − 1/ε₀, as a mean over directions, is 0.0121. The longitudinal polar modes that screen most lie between 31 and 276 meV. One mean stands for them only roughly.", "Electrons, at Γ: the conductivity mass is 2.9, and α uses ⟨√m⟩² = 2.3. Summed over the polar modes, α is 0.28, and with a mean phonon of 69 meV the length √(ħ/2mω) is 4.9 Å. The polaron is bound by 19.5 meV, and its mass is 3.1. So heavy a carrier, with so short a length, may really be a small polaron, which this model doesn't describe.", "Holes, at Γ: the conductivity mass is 1.8, and α uses ⟨√m⟩² = 1.6. Summed over the polar modes, α is 0.24, and with a mean phonon of 69 meV the length √(ħ/2mω) is 5.8 Å. That is only a few atomic spacings, so the model's values are rough. The polaron is bound by 16.4 meV, and its mass is 1.9.", "Each band within 0.12 eV of an edge is calculated out to 0.4 Å⁻¹ from it, and interpolated smoothly between the calculated directions. The conductivity mass is from the carriers' mean squared speed in those bands, by Boltzmann's weights. Their kT is set to two fifths of the phonons' energy, so that a parabolic band's current would be carried at that energy.", "For the coupling and the range of masses, a band is taken as a parabola in each direction, which understates α and the polaron's mass where it flattens further out. Where it doesn't reach the phonons' energy, the parabola is fitted where it comes nearest to that, and is rough. In the coupling, a split-off band counts by its Boltzmann factor at 300 K, or is left out if it's over 0.04 eV away and flat in some direction. A polaron's mass is the conductivity mass times the factor that Feynman's whole solution gives for the ellipsoid that best fits its band.", "With so narrow a calculated gap, ε∞ and a light band's mass can be far off, and the polarons' values with them."]}, "run_times": {"this_property": ["r²SCAN DFPT Γ-point phonons, permittivity and Born charges with their ground state (38 atoms, 32 k-points, further k-points of its own for the field's response): 3.2 min on 16 vCPUs (AMD EPYC).", "r²SCAN single point with band energies (38 atoms, 16 k-points, bands at 49 k-points): 21 s on 16 vCPUs (AMD EPYC).", "Together these used 57 vCPU-minutes."]}}